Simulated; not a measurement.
{"formula": "W6PCl17", "space_group": "C2", "property": "a calculation that gave no result", "of": {"calculation": "a slab", "settings": {"faces": 3, "most_electrons": 3000, "hybrid_electrons": 1650, "states": true, "thickness": 12, "hybrid": true}, "face": "(0 1 0)"}, "method": {"name": "a slab, for the crystal as relaxed in r²SCAN+U+rVV10 (U = 3 eV on W)", "program": "dft"}, "notes": ["The remaining notes are on the crystal's structure and ground state.", "The crystal's structure is within 0.1 Å of space group Imm2.", "The magnetic orders were compared without spin–orbit coupling, which is strong on W, and can change which is lowest.", "r²SCAN+U+rVV10 can choose the wrong magnetic order, or give one to a crystal that really has none.", "With a U, an order of the d orbitals can distort a crystal far more than it really does."], "caution": "Some of these results are doubtful; see the notes after them.", "structure": {"cell": {"a": 17.694, "b": 9.91, "c": 7.013, "beta": 113.08}, "sites": [["W", "4c", 0.0003, 0, 0.2308], ["W", "4c", 0.0871, 0.4127, 0.088], ["W", "4c", 0.1509, 0.1382, 0.1486], ["P", "2a", 0, 0.1921, 0], ["Cl", "2a", 0, 0.816, 0], ["Cl", "2b", 0, 0.1617, 0.5], ["Cl", "2b", 0, 0.8321, 0.5], ["Cl", "4c", 0.0005, 0.5162, 0.7531], ["Cl", "4c", 0.1477, 0.9683, 0.3961], ["Cl", "4c", 0.1479, 0.9699, 0.8978], ["Cl", "4c", 0.1682, 0.3054, 0.42], ["Cl", "4c", 0.1684, 0.3078, 0.9147], ["Cl", "4c", 0.1726, 0.6023, 0.1712], ["Cl", "4c", 0.2075, 0.6198, 0.7059]], "relaxed_in": "r²SCAN+U+rVV10 (U = 3 eV on W)", "starting_structure": "a calculated one from the Materials Project"}, "ground_state": {"method": "r²SCAN+U+rVV10", "program": "dft", "energy_above_hull_meV_per_atom": 137, "magnetic_order": "antiferromagnetic"}, "notes_on_the_results": {"notes": ["Those differ slightly, which adds to the error of any difference between the runs, and can by itself fail a check.", "The slab of (0 1 0) gave no values. A run needed more time or memory than it was given.", "The remaining notes are on the crystal's structure and ground state.", "The crystal's relaxation began in space group Imm2 with 24 atoms in the primitive cell, and didn't keep that symmetry.", "The lowest calculated mixture of competing phases rests on the fitted energy of W, with which that metal's compounds are usually off by 0.1 eV for each of its atoms, and seldom by over 0.3. Alloys and other metal-rich compounds of W are left out in r²SCAN+U+rVV10, and one of them might lower the mixture.", "A U works against bonds between atoms of Mo or W, and favours moments in their place. In this crystal, atoms of Mo or W have moments, and their polyhedra share edges or faces. Not all such neighbours really bond. But if these do, their moments, their couplings and the gap may be false, and a form with shorter bonds may be more stable.", "The gap in r²SCAN+U+rVV10 may be too narrow, but a U on Mo or W can also open a gap in a crystal that is really a metal."]}, "run_times": {"this_calculation": ["The learned potential PET-OMat, first guess at the structure, which DFT may not use (48 atoms): 25 s on 4 vCPUs (AMD EPYC).", "The learned potential PET-OMat, screening and relaxations of candidate slabs, 7 runs: from 10 s (at most 96 atoms) to 8.7 min (at most 200 atoms, 6 faces) on 16 vCPUs (AMD EPYC), summing to 24 min.", "r²SCAN+U+rVV10 relaxation in a fixed cell, 3 runs (spin-polarised): from 1.7 min (48 atoms, 18 k-points, 6 steps) to 11 min (144 atoms, 4 k-points, cell with vacuum, 7 steps) on 16 vCPUs (AMD EPYC), summing to 17 min.", "r²SCAN+U+rVV10 single point, 7 runs (spin-polarised): from 25 s (48 atoms, 12 k-points) to 4.7 min (48 atoms, 192 k-points) on 16 vCPUs (AMD EPYC), summing to 15 min.", "r²SCAN+U+rVV10 single point, 2 runs (spin-polarised, cell with vacuum): 15 min (240 atoms, 4 k-points) and 24 min (144 atoms, 24 k-points) on 32 vCPUs (AMD EPYC).", "r²SCAN+U+rVV10 single point with band energies, 2 runs (spin-polarised): 24 s (48 atoms, 8 k-points, bands at 1 k-point) and 13 min (144 atoms, 6 k-points, bands at 14 k-points, cell with vacuum) on 16 vCPUs (AMD EPYC).", "HSE06 single point with band energies, 2 runs (48 atoms, 4 k-points, bands at 5 k-points, spin-polarised): 2.6 to 5.7 min each on 32 vCPUs.", "PBEsol+U single point, 2 runs (48 atoms, 4 k-points, spin-polarised): 25 to 29 s each on 4 vCPUs (AMD EPYC).", "PBEsol+U search for the lowest filling of the orbitals (48 atoms, 4 k-points, spin-polarised, light settings): 2.9 min on 4 vCPUs (AMD EPYC).", "HSE06 single point (96 atoms, 2 k-points, spin-polarised, cell with vacuum): 95 min on 32 vCPUs (Intel Xeon).", "r²SCAN+U+rVV10 single point (144 atoms, 4 k-points, spin-polarised, cell with vacuum): 15 min on 32 vCPUs (Intel Xeon).", "r²SCAN+U+rVV10 single point, out of memory (240 atoms, 4 k-points, spin-polarised, cell with vacuum): 81 s on 32 vCPUs (Intel Xeon).", "Together these used 104 vCPU-hours."]}}